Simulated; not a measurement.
{"formula": "In3CrF6", "space_group": "R-3", "property": "lattice thermal conductivity", "of": {"temperature_K": 300}, "method": {"name": "the phonons' Boltzmann equation with three-phonon, four-phonon and isotope scattering but none by spins, and wave-like tunnelling between branches, on forces from r²SCAN+U", "program": "The DFT code, phono3py 4.13 and FourPhonon 1.3, with our own scripts for the force constants", "known_error": "In our tests near 300 K, some in PBEsol, crystals that were too anharmonic for this method or had imaginary modes came out at 0.3 to 4 times the measured value."}, "notes": ["The crystal is taken as perfectly ordered, and any mixing of its elements on one kind of site, as in a solid solution, would usually lower the conductivity, and greatly if their masses differ widely.", "The forces are those of the ferromagnetic state that was calculated, at 0 K. Heat that the spins carry is left out, and so is their scattering of phonons. That scattering would lower the lattice's part, above all where the spins are disordered. In our test at 300 K, MnF₂, MnO and MnTe, and NiO and Fe₂O₃ with a U, came out at 0.7 to 1.4 times their measured conductivities, but Cr₂O₃ at 3.4 times.", "Wavevectors q are in the reciprocal axes of the conventional cell.", "The remaining notes are on the crystal's structure and ground state.", "In our tests on five chlorides and bromides, the gap in r²SCAN with a U was up to 1.5 eV too narrow. We have tested no fluoride, whose gap may be several eV too narrow.", "r²SCAN+U can choose the wrong magnetic order, or give one to a crystal that really has none."], "caution": "Some of these results are doubtful; see the notes after them.", "values": {"conductivity_W_per_m_K": null}, "structure": {"cell": {"a": 8.914, "c": 14.353}, "sites": [["In", "18f", 0.0294, 0.2395, 0.2502], ["Cr", "3a", 0, 0, 0], ["Cr", "3b", 0, 0, 0.5], ["F", "18f", 0.0898, 0.2071, 0.5738], ["F", "18f", 0.0991, 0.8951, 0.9223]], "relaxed_in": "r²SCAN+U (U = 1 eV on Cr)", "starting_structure": "a calculated one from the Alexandria database"}, "ground_state": {"method": "r²SCAN+U", "program": "dft", "energy_above_hull_meV_per_atom": 20, "magnetic_order": "ferromagnetic", "kind_of_order_is_decided_in_this_method": false}, "notes_on_the_results": {"notes": ["The conductivity isn't settled, since at 300 K the calculated widths of its phonons are on average 29.4% of their frequencies, counting none as over 100%, and we trust this perturbation theory only up to 8%. Without four-phonon scattering, whose calculated rates are unsure once they are so high, the mean width would be 14.9%. The fitted force constants give no imaginary phonon.", "The solution itself came to 0.44 W/(m K), as a mean over directions. That and the figures below may be far off, and count as no values. In our tests, crystals that were too anharmonic mostly came out at 0.4 to 0.9 times their measured conductivities, but CuI at 4 times. The force constants were fitted to the forces in 70 randomly displaced supercells, with Born charges found by perturbation theory with PBEsol+U, on the crystal as relaxed in that, with a U of 2.8 eV on Cr.", "By direction, the solution came to 0.45 W/(m K) in the plane of a and b, and 0.40 along c.", "The heat capacity is 2.26 MJ/(m³ K). In displacements as large as classical thermal motion's, the cubic forces are 23% of the harmonic ones. The strongest bonds set that figure, which says little of a loosely held atom. Over all the modes, most of which carry little heat, the phonons' widths are on average 29.4% of their frequencies, and would be 14.9% without four-phonon scattering. Four-phonon collisions make 42% of the scattering of those that carry the heat.", "Half of the heat is carried by phonons below 63 cm⁻¹, and nine tenths below 286, in a spectrum that reaches 513 and whose widest gap runs from 309 to 390. Half is carried by free paths of over 0.20 nm, in modes that hold 7.3% of the heat capacity. Half is carried by phonons that are faster than 0.83 km/s, and half by those that live longer than 0.28 ps. These medians follow whichever modes still carry the heat, so more scattering can raise them.", "By frequency, in steps of 50 cm⁻¹ from zero, the shares of the heat are 43, 21, 8, 1, 11, 9, 1, 1, 0 and 4%, with 2% above 500. By branch, counted from the lowest at each wavevector, the first 6 carry 8, 16, 9, 1, 1 and 2%, and the other 54 together 64%.", "These are the 8 modes with the largest shares of the heat on this mesh of 441 wavevectors, each with its number of equivalent wavevectors, its frequency, speed and lifetime, and their joint share: branch 2 at q = (1/7, 0, 0), ×6, 11 cm⁻¹, 1.8 km/s, 3.8 ps, 6.0%; branch 3 at q = (1/7, 0, 0), ×6, 18 cm⁻¹, 2.6 km/s, 1.2 ps, 4.4%; branch 2 at q = (0, 1/7, 1/3), ×6, 15 cm⁻¹, 1.6 km/s, 1.4 ps, 2.0%; branch 1 at q = (0, 1/7, 1/3), ×6, 12 cm⁻¹, 1.9 km/s, 0.68 ps, 1.4%; branch 3 at q = (0, 0, 1/3), ×2, 21 cm⁻¹, 2.5 km/s, 0.71 ps, 1.1%; branch 1 at q = (1/7, 0, 1/3), ×6, 10 cm⁻¹, 1.9 km/s, 0.53 ps, 1.0%; branch 2 at q = (1/7, 1/7, 1/3), ×6, 20 cm⁻¹, 1.5 km/s, 1.0 ps, 0.9%; branch 2 at q = (1/7, 0, 1/3), ×6, 16 cm⁻¹, 1.5 km/s, 0.71 ps, 0.9%. The modes nearest Γ also stand for the longer waves that the mesh misses, so their shares, and those of the lowest frequencies, depend on the mesh. The four-phonon rates are sampled at random, so the lifetime and share of a mode that is scattered mostly that way can be far off.", "It would be 12% higher without four-phonon scattering, the same with one isotope of each element, and the same by relaxation times, which treat every collision as resisting the flow. Tunnelling between modes gives 88% of it, or 0.38 W/(m K), which is left out of the shares of the heat above. In grains of 100 nm, whose walls scatter every phonon, it is 0.44 W/(m K), or 100% as much. That includes 0.38 W/(m K) of tunnelling, which was calculated again with the walls' scattering added to the modes' widths. Of the heat in those grains, tunnelling aside, half is carried below 64 cm⁻¹ and nine tenths below 286, and the lowest three branches carry 32%. With tunnelling, the conductivity within such a grain is 0.45 W/(m K) along a, 0.45 along b and 0.40 along c. Tunnelling isn't calculated again for the mean values without four-phonon scattering and with one isotope of each element, but is held at 0.38 W/(m K).", "By the fitted force constants, the lowest optical mode at Γ is 29 cm⁻¹, moving the atoms mostly along c, with 98% of its kinetic energy on In; and the lowest mode of the waves that double the cell, at q = (1/2, 0, 1/2), is 17 cm⁻¹, moving the atoms mostly along c, with 91% of its kinetic energy on In. Under 40 cm⁻¹ the fit can be off by tens of cm⁻¹, and can hide a weak instability. A mode can be low because its atoms are heavy, so these shares needn't show which atom is held most loosely.", "At 300 K its phonons are strongly damped. Heat then also shifts their frequencies, which is left out, and can change the value by a third or more.", "A separate calculation of its harmonic spectrum, by frozen waves, found no imaginary mode at its own wavevectors.", "The remaining notes are on the crystal's structure and ground state.", "The magnetic order is undecided, since the lowest states are too close to rank with confidence.", "The gap depends on the order: in r²SCAN+U and on the same k-points, another state, with opposed spins and no net moment, has a gap that is 0.18 eV wider."]}, "run_times": {"this_property": ["Drawing of randomly displaced supercells: 3 s on 4 vCPUs (AMD EPYC).", "r²SCAN+U single point, 74 runs (spin-polarised): from 17 s (60 atoms, 6 k-points) to 98 s (100 atoms, 12 k-points) on 16 vCPUs (AMD EPYC), summing to 51 min.", "PBEsol+U single point (20 atoms, 32 k-points, spin-polarised): 13 s on 4 vCPUs (AMD EPYC).", "PBEsol+U relaxation, 2 runs (20 atoms, spin-polarised): 12 s (32 k-points, 8 steps) and 15 s (162 k-points, 2 steps) on 16 vCPUs (AMD EPYC).", "PBEsol+U single point with band energies, 3 runs (20 atoms, 162 k-points, spin-polarised): from 13 s (bands at 15 k-points) to 18 s (bands at 52 k-points) on 16 vCPUs (AMD EPYC), summing to 46 s.", "PBEsol+U DFPT permittivity and Born charges with their ground state (20 atoms, 81 k-points, further k-points of its own for the field's response, spin-polarised): 71 s on 16 vCPUs (AMD EPYC).", "phono3py and FourPhonon, phonon Boltzmann transport with three-phonon scattering and randomly sampled four-phonon processes, after a fit of force constants to given forces (20 atoms, 441 three-phonon q-points): 5.7 min on 16 vCPUs (AMD EPYC).", "Together these used 16 vCPU-hours."]}}